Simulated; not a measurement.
{"material": "amorphous In₅₈Ga₃₀Sn₁₂ oxide", "nominal_atomic_percent": {"Ga": 11.72, "In": 22.66, "O": 60.94, "Sn": 4.69}, "how_its_cells_were_made": "The learned potential PET-MAD-S 1.6 cooled 6 melts of about 99 atoms (starting temperature 3500 to 3800 K) at 78 to 84 K/ps, with its pressure corrected to DFT's, to 45% of their starting temperature, and then to 300 K in a few ps. VASP, in r²SCAN+rVV10 without spin, then relaxed each glass's atoms and volume at 0 K. Springs kept the hot anions from pairing. So fast a quench leaves more disorder than a real glass has, and the composition may really crystallise or unmix.", "cell": "Number 2 of 6. One cell's values scatter about the glass's.", "atoms_in_the_cell": {"Ga": 11, "In": 23, "O": 61, "Sn": 5}, "structure": {"method": "A learned potential's quench, last relaxed in r²SCAN+rVV10 by our DFT code.", "cubic_cell_side_angstrom": 10.923, "positions_angstrom": {"Ga": [[3.03, 2.78, 6.97], [5.95, 5.55, 9.71], [4.02, 10.34, 0.61], [9.19, 8.98, 10.39], [10.61, 7.03, 4.38], [2.53, 8.33, 6.02], [7.02, 0.35, 9.06], [1.08, 10.79, 6.04], [8.75, 2.75, 0.07], [10.5, 7.9, 7.56], [6.34, 8.02, 0.88]], "In": [[2.83, 4.68, 0.14], [8.04, 3.2, 8.12], [1.66, 5.58, 8.05], [4.5, 5.79, 5.86], [1.15, 3.84, 4.66], [8.36, 9.14, 2.9], [0.97, 9.66, 2.71], [0.9, 10.38, 10.01], [3.8, 8.13, 9.12], [0.83, 2.46, 9.08], [9.51, 1.45, 3.73], [7.92, 5.58, 5.13], [5.2, 2.33, 10.81], [6.45, 1.22, 2.74], [5.99, 2.99, 5.48], [6.9, 5.09, 2.07], [5.75, 8.36, 4.46], [7.19, 7.92, 7.74], [9.29, 5.7, 9.85], [3.38, 0.57, 4.14], [3.92, 0.24, 7.98], [0.94, 7.52, 0.27], [4.09, 3.67, 2.88]], "O": [[6.4, 6.91, 6.0], [3.9, 7.5, 4.61], [8.63, 5.54, 3.13], [5.94, 4.83, 4.17], [9.44, 2.54, 1.72], [8.75, 10.6, 9.49], [0.94, 9.04, 6.88], [2.03, 7.95, 2.04], [7.3, 2.14, 9.99], [6.5, 9.91, 7.68], [9.74, 3.18, 9.37], [1.0, 3.8, 1.45], [7.96, 8.91, 0.82], [8.47, 4.55, 0.56], [7.7, 3.88, 6.25], [4.81, 8.72, 0.21], [9.55, 6.66, 5.78], [1.46, 3.78, 6.77], [7.55, 9.39, 4.95], [4.87, 2.07, 3.93], [1.43, 7.24, 4.95], [2.91, 1.99, 8.62], [2.95, 10.03, 9.93], [3.35, 2.72, 0.98], [7.5, 5.05, 8.84], [4.71, 4.25, 10.02], [2.46, 6.74, 9.99], [2.73, 10.89, 1.92], [10.87, 9.39, 0.75], [6.07, 3.19, 1.75], [6.27, 6.24, 0.48], [8.35, 7.57, 9.46], [10.48, 6.1, 0.62], [7.43, 1.51, 4.7], [5.27, 0.59, 9.52], [5.31, 1.29, 6.67], [10.64, 6.19, 8.21], [9.06, 8.95, 7.17], [5.35, 0.54, 1.16], [10.19, 3.4, 4.06], [2.06, 9.9, 4.65], [3.57, 5.51, 1.92], [2.55, 1.1, 6.12], [5.17, 10.38, 4.41], [0.35, 0.7, 2.88], [0.82, 1.32, 10.84], [10.28, 0.44, 5.69], [0.5, 5.65, 3.33], [10.23, 8.54, 3.43], [8.26, 0.23, 2.55], [3.7, 9.25, 7.25], [4.47, 3.88, 6.68], [10.85, 8.61, 9.36], [0.38, 0.53, 8.17], [3.02, 4.88, 4.47], [6.64, 7.76, 2.73], [7.94, 1.14, 7.45], [5.51, 7.04, 8.73], [3.06, 6.75, 7.15], [2.31, 2.42, 3.54], [1.5, 4.29, 9.59]], "Sn": [[6.61, 0.01, 5.85], [2.5, 6.52, 3.34], [10.13, 4.52, 2.09], [9.52, 10.83, 7.52], [1.55, 1.86, 1.7]]}}, "density": {"method": "The volume that VASP's r²SCAN+rVV10 gave after the learned potential's quench.", "known_error": "It was 4% from the measured density (root mean square) in 45 oxide glasses and dense films.", "g_per_cm3": 6.34}, "thermal_conductivity": {"method": "Calculated by the harmonic theory of Allen and Feldman, in r²SCAN+rVV10 without spin, by our plane-wave PAW DFT code. That relaxed the cell's atoms again at its volume, to 0.003 eV/Å, and found its force constants by perturbation theory, at 500 eV and Γ. They were interpolated to 4×4×4 wavevectors, with the long-ranged forces of the Born charges. A mode's diffusivity sums its couplings to the others by the heat flux, and we gave that sum's delta function a Gaussian's standard deviation of 1 meV, which is four spacings of the lower half of the modes. The modes have Bose–Einstein statistics, and the structure is frozen at every temperature. Anharmonicity, the long free paths of sound waves, any electrons' heat and a film's interfaces are left out.", "known_error": "It usually reads low, and it failed its check on films. For about 55 bulk oxide glasses at room temperature, it gave a median 0.8 of the measured value, and 0.65 to 1.1 for eight in ten. About a quarter of those were measured as diffusivities, which we multiplied by our own heat capacities. For 19 oxide and nitride films the median was 0.8 too, but that range was 0.5 to 1.6, and it predicted the changes between one laboratory's films no better than assuming none. In–Zn and In–Ga–Zn oxides read 0.45 to 0.75, and no oxide of Hf or Zr could be checked. Other temperatures are nearly unchecked, and the cold values can be much lower still, as Si₃N₄'s was at 100 K.", "at_300_k_w_per_m_k": 0.753, "along_x_y_and_z_at_300_k_w_per_m_k": [0.767, 0.798, 0.694], "by_temperature_w_per_m_k": {"100 K": 0.429, "150 K": 0.559, "200 K": 0.649, "250 K": 0.71, "300 K": 0.753, "400 K": 0.805, "500 K": 0.834, "600 K": 0.85}}, "dielectric_response": {"method": "Perturbation theory in r²SCAN+rVV10 by our DFT code, on a shifted 2×2×2 mesh, with the ions' part from the harmonic modes at Γ. One soft mode can dominate that part in a cell.", "known_error": "These weren't themselves checked against measurements. In 356 oxide cells both constants were a median 2% above those of a method in VASP, whose static constant erred by about 25% against measured oxides. That one was 1.6 to 1.8 times too high for five of nine films with much La or Zr, and only 0.4 to 0.6 of the four highest measured constants, those of Nb₂O₅, SrTa₂O₆, LaLuO₃ and a bismuth borate.", "electronic_dielectric_constant": 4.19, "static_dielectric_constant": 13.7, "mean_born_charges_e": {"Ga": 2.96, "In": 3.25, "O": -2.08, "Sn": 3.96}}, "run_times": ["r²SCAN+rVV10 relaxation, perturbation theory with a field and Allen–Feldman sums in our DFT code (100 atoms): 627 s on 16 vCPUs (AMD EPYC)."]}